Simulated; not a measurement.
{"formula": "SrBr2·2H2O", "space_group": "C2/m", "property": "relaxed structure and formation energy", "method": {"name": "r²SCAN+rVV10", "program": "dft", "known_error": "On molecular and organic crystals with hydrogen in our tests, none with a Hubbard U, it put 14 formation energies 0.1 eV per atom below their measured enthalpies, and made volumes 5% too small, on average. Its competing phases and elements may have used any of our builds. Put on one zero, their energies agreed within 0.13 meV per atom in nine of ten, but about one magnetic run in fifty ended in another state."}, "notes": ["The hull is built from a list of measured and predicted phases of these elements, in the same method. Most of those were relaxed by a learned potential and then loosely by DFT, which in a few left the potential's cell as it was.", "The formation energy leaves out zero-point energy, which matters with so much hydrogen.", "The gap in r²SCAN+rVV10 is typically 20 to 30% too narrow, by our tests."], "values": {"formation_energy_eV_per_atom": -1.507, "energy_above_hull_meV_per_atom": 53, "cohesive_energy_eV_per_atom": 3.72, "band_gap_eV": 5.01, "gap_is_direct": false, "least_direct_gap_eV": 5.03, "density_g_per_cm3": 2.88, "volume_Å3_per_atom": 18.18, "magnetic_order": "none", "dimensions_of_bonding": 1, "is_polar": false, "nearest_neighbours_Å": {"O–H": 0.97, "H–Br": 2.37, "Sr–O": 2.47}, "neighbours": {"Sr": "2 O at 2.47 Å (180° apart) and 4 Br (2 at 3.02 and 2 at 3.06 Å) [SrO₂Br₄ octahedron, angles 86 to 94°]", "O": "2 H at 0.97 Å (105° apart) and 1 Sr at 2.47 Å", "H": "1 O at 0.97 Å, facing 1 Br at 2.37 Å (O–H···Br 172°)", "Br": "2 H at 2.37 Å (bonded to other atoms) and 2 Sr at 3.02 and 3.06 Å (Sr–Br–Sr 94°)"}, "lowest_mixture_of_other_formulas": [{"formula": "SrBr2·H2O", "space_group": "Pnma", "share_of_atoms": 0.533, "formation_energy_eV_per_atom": -1.792, "structure_is_from": "the Materials Project"}, {"formula": "SrBr2·6H2O", "space_group": "P321", "share_of_atoms": 0.467, "formation_energy_eV_per_atom": -1.285}], "energy_above_that_mixture_meV_per_atom": 48}, "measured": ["Measured on SrBr2(H2O)2 (phase not stated): formation enthalpy -1330 kJ/mol, or -1.53 eV/atom (single crystal).", "Measured on SrBr2(H2O)2 (phase not stated): formation enthalpy -1330 kJ/mol (single crystal)."], "structure": {"cell": {"a": 8.001, "b": 9.284, "c": 4.447, "beta": 97.86}, "sites": [["Sr", "2a", 0, 0, 0], ["O", "4g", 0, 0.2663, 0], ["H", "8j", 0.0656, 0.3297, 0.1452], ["Br", "4i", 0.2621, 0, 0.5582]], "relaxed_in": "r²SCAN+rVV10", "before_relaxation": {"source": "a calculated one, made by putting other elements into a structure from the Materials Project or the Crystallography Open Database and relaxing it with the learned potential PET-OMat", "space_group": "C2/m", "cell": {"a": 8.792, "b": 9.725, "c": 4.623, "beta": 107.43}, "sites": [["Sr", "2a", 0, 0, 0], ["O", "4g", 0, 0.2569, 0], ["H", "8j", 0.0814, 0.319, 0.1274], ["Br", "4i", 0.2459, 0, 0.6359]]}}, "notes_on_the_results": {"notes": ["DFT reaches this structure both by itself and after a learned potential has taken the relaxation's first steps. No distortion of lower symmetry was looked for, except any that an order of spins or orbitals brings, so the crystal may be unstable against one.", "Through its 2 O and 4 Br, Sr shares edges with 2 Sr.", "The strongest bonds, judged by their lengths, form chains, and the shortest contact between those is H–Br at 2.37 Å. Between atoms other than H it is O–Br at 3.34 Å.", "The formation energy is relative to fcc Sr (ferromagnetic in r²SCAN+rVV10, unlike the real metal; the moments lower that metal by about 8 meV per Sr atom), O₂ molecules, H₂ molecules and solid Br₂.", "The crystal lies 53 meV per atom above another structure of this formula, one built by analogy with a form of BaO₂H₄Br₂, in space group C2/c. That structure has a formation energy of −1.560 eV per atom and 14.2 Å³ per atom, and is listed with 18 atoms in its primitive cell. On its own mesh of k-points, that structure's gap is 4.9 eV in r²SCAN+rVV10.", "No moments survive from a start with parallel spins.", "The band gap is indirect, from the zone-boundary point k = (0, 1, 0) to Γ. The least direct gap lies at Γ. Here k is in the reciprocal axes of the conventional cell."]}, "run_times": {"relaxation_and_ground_state": ["The learned potential PET-MAD, first guess at the structure, which DFT may not use (9 atoms): 14 s on 4 vCPUs (AMD EPYC).", "r²SCAN+rVV10 single point, 2 runs (9 atoms, spin-polarised): 12 s (48 k-points) and 14 s (64 k-points) on 4 vCPUs (Intel Xeon).", "r²SCAN+rVV10 relaxation, 2 runs (9 atoms): 6 s (224 k-points, 2 steps) and 11 s (64 k-points, 9 steps) on 16 vCPUs (Intel Xeon).", "r²SCAN+rVV10 relaxation, 2 runs (9 atoms): 5 s (40 k-points, 2 steps) and 15 s (36 k-points, 8 steps) on 4 vCPUs (Intel Xeon).", "r²SCAN+rVV10 single point with band energies (9 atoms, 64 k-points, bands at 117 k-points): 9 s on 16 vCPUs (Intel Xeon).", "r²SCAN+rVV10 single point with band energies (9 atoms, 64 k-points, bands at 10 k-points): 9 s on 4 vCPUs (Intel Xeon).", "Together these used 12 vCPU-minutes."]}}